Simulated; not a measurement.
{"formula": "K2PdBr2Cl4", "space_group": "I4/mmm", "property": "relaxed structure and formation energy", "method": {"name": "r²SCAN+rVV10", "program": "dft"}, "notes": ["A learned potential took the relaxation's first steps, and DFT finished it. No distortion of lower symmetry was looked for, except any that an order of spins or orbitals brings, so the crystal may be unstable against one.", "The hull is built from a list of measured and predicted phases of these elements, in the same method. Most of those were relaxed by a learned potential and then loosely by DFT, which in a few left the potential's cell as it was.", "In our tests the cohesive energies of 22 transition metals missed by 0.4 eV per atom on average, and a compound carries its elements' errors in proportion.", "The formation energy is relative to bcc K, fcc Pd (ferromagnetic in r²SCAN+rVV10, unlike the real metal; the moments lower that metal by about 10 meV per Pd atom), solid Br₂ and Cl₂ molecules.", "Our list of phases has no other structure of this formula, so none was compared."], "caution": "Some of these results are doubtful; see the notes after them.", "values": {"formation_energy_eV_per_atom": -1.342, "energy_above_hull_meV_per_atom": 6, "cohesive_energy_eV_per_atom": 2.95, "band_gap_eV": 0.78, "gap_is_direct": false, "least_direct_gap_eV": 0.88, "density_g_per_cm3": 3.4, "volume_Å3_per_atom": 26.35, "magnetic_order": "none", "dimensions_of_bonding": 3, "is_polar": false, "nearest_neighbours_Å": {"Pd–Cl": 2.33, "Pd–Br": 2.47, "K–Br": 3.48}, "neighbours": {"K": "4 Br at 3.48 Å and 8 Cl at 3.48 Å [KBr₄Cl₈ cuboctahedron]", "Pd": "4 Cl at 2.33 Å and 2 Br at 2.47 Å [PdCl₄Br₂ octahedron]", "Br": "1 Pd at 2.47 Å and 4 K at 3.48 Å", "Cl": "1 Pd at 2.33 Å and 4 K at 3.48 Å"}, "lowest_mixture_of_other_formulas": [{"formula": "K2PdCl6", "space_group": "Fm-3m", "share_of_atoms": 0.667, "formation_energy_eV_per_atom": -1.465, "structure_is_from": "the Materials Project"}, {"formula": "K2PdBr6", "space_group": "P4/mnc", "share_of_atoms": 0.333, "formation_energy_eV_per_atom": -1.112, "structure_is_by_analogy": true}], "energy_above_that_mixture_meV_per_atom": 6}, "structure": {"cell": {"a": 6.951, "c": 9.818}, "sites": [["K", "4d", 0, 0.5, 0.25], ["Pd", "2a", 0, 0, 0], ["Br", "4e", 0, 0, 0.2516], ["Cl", "8h", 0.2366, 0.2366, 0]], "relaxed_in": "r²SCAN+rVV10", "before_relaxation": {"source": "a calculated one from the Alexandria database", "space_group": "I4/mmm", "cell": {"a": 7.208, "c": 10.062}, "sites": [["K", "4d", 0, 0.5, 0.25], ["Pd", "2a", 0, 0, 0], ["Br", "4e", 0, 0, 0.2488], ["Cl", "8h", 0.2306, 0.2306, 0]]}}, "notes_on_the_results": {"notes": ["No moments survive from a start with parallel spins.", "The band gap is indirect, from Γ to the zone-boundary point k = (0, 0, 1). The least direct gap lies at the zone-boundary point k = (0.5, 0.5, 0). Here k is in the reciprocal axes of the conventional cell.", "In our tests on compounds of Rh, Ir, Pd, Pt or Au with oxygen or a halogen, so narrow a gap in r²SCAN+rVV10 was typically 45 to 65% narrower than HSE06's, which may itself be too wide."], "on_the_method": {"known_error": "On compounds with a large volume per atom in our tests, it missed measured formation enthalpies by 0.06 eV per atom and volumes by 1.7% on average. Its competing phases and elements may have used any of our builds. Put on one zero, their energies agreed within 0.13 meV per atom in nine of ten, but about one magnetic run in fifty ended in another state."}}, "run_times": {"relaxation_and_ground_state": ["The learned potential PET-MAD, first guess at the structure, which DFT may not use (9 atoms): 10 s on 4 vCPUs (AMD EPYC).", "r²SCAN+rVV10 single point, 3 runs (9 atoms): from 7 s (6×6×6 k-mesh) to 10 s (192 k-points) on 4 vCPUs, summing to 26 s.", "r²SCAN+rVV10 relaxation, 2 runs (9 atoms, 75 k-points): 7 s (2 steps) and 9 s (6 steps) on 4 vCPUs (AMD EPYC).", "r²SCAN+rVV10 single point with band energies (9 atoms, 5×5×5 k-mesh, bands at 59 k-points): 14 s on 16 vCPUs (Intel Xeon).", "r²SCAN+rVV10 single point with band energies (9 atoms, 5×5×5 k-mesh, bands at 10 k-points): 5 s on 4 vCPUs (AMD EPYC).", "Together these used 7.5 vCPU-minutes."]}}